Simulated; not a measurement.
{"formula": "Ca3AlP3", "space_group": "Pnma", "property": "point defect", "of": {"defect": "O on P's site", "site": ["P", "4c", 0.0976, 0.25, 0.8822]}, "method": {"name": "r²SCAN supercell at one k-point, searched from several starting structures in PBEsol, corrected for its size, and set against HSE06's band edges", "program": "VASP 6.6.1, with our DFT code for the band edges and the permittivity, and pydefect 0.10.1 for the correction"}, "notes": ["Only the nearest neighbours are listed, so longer bonds may be left out.", "The remaining notes are on the crystal's structure and ground state.", "The gap in r²SCAN is typically 20 to 30% too narrow, by our tests."], "caution": "The crystal's structure or ground state is in some doubt; see the notes after the results.", "structure": {"cell": {"a": 11.985, "b": 4.072, "c": 13.081}, "sites": [["Ca", "4c", 0.0716, 0.25, 0.1043], ["Ca", "4c", 0.2732, 0.25, 0.2902], ["Ca", "4c", 0.3548, 0.25, 0.001], ["Al", "4c", 0.0568, 0.25, 0.7027], ["P", "4c", 0.0414, 0.25, 0.3506], ["P", "4c", 0.0976, 0.25, 0.8822], ["P", "4c", 0.24, 0.25, 0.6271]], "relaxed_in": "r²SCAN", "starting_structure": "a calculated one from the Alexandria database"}, "values": {"host_band_gap_eV": 1.56, "stable_charges": [1, 0], "transition_levels": [{"charges": "+1/0", "above_valence_band_eV": 1.54, "below_conduction_band_eV": 0.02, "kind": "shallow donor"}], "formation_energy_with_fermi_level_at_valence_band_top_eV": {"+1": -0.26, "0": 1.28, "-1": 3.05}, "formation_energy_with_fermi_level_in_mid_gap_eV": 0.52, "growth_for_these_energies": {"favours_the_defect": "most", "chemical_potentials_from_elements_at_0_K_eV": {"O": -5.55, "P": -2.01}, "in_equilibrium_with": ["solid CaAl₂ from the Materials Project", "solid CaAl₂O₄ from the Materials Project", "solid Ca₄P₂O from the Materials Project"]}}, "ground_state": {"method": "r²SCAN", "program": "our DFT code", "energy_above_hull_meV_per_atom": 0, "magnetic_order": "none"}, "notes_on_the_results": {"notes": ["Charges from +1 to −1 were calculated, in a supercell of 84 atoms whose images lie 12.0 Å apart. There, at one mean-value k-point, away from Γ, VASP relaxed 13 defect structures with PBEsol, and then, with r²SCAN, the best at each charge that the defect held. A relaxation stops, often at its first step in the second functional, once it is predicted to gain under 4 meV more in the first or 8 meV in the second, and that gain is counted. One that runs out of steps may have up to 50 meV left. The size correction (after Kumagai and Oba) uses a static permittivity of 15.0 to 16.9 by axis. Of three sites it is on the one that is lowest at a charge of +1, by 0.22 and 1.31 eV in PBEsol. Its other charges were started only there, and on another site its levels may differ.", "Aligned by the mean electrostatic potential, HSE06's valence-band top lies 0.27 eV below r²SCAN's, and its conduction-band bottom 0.09 eV above r²SCAN's, whose gap is 1.20 eV with the supercell's settings. Unless it is said below, a deep level stays put while those edges move, so its depth changes by that edge's shift.", "The level (+1/0) is shallow: no deeper state of its electron was found by a search that began in PBEsol, and a hydrogen-like model with a calculated band mass of 0.39 free-electron masses binds it by roughly 0.021 eV. No negative state was found to be stable in the gap (though the crossing (+1/−1) lies only 0.09 eV inside the conduction band).", "At a charge of +1, it has 1 Al at 1.80 Å and 4 Ca at 2.49 to 2.78 Å, where P had 1 Al at 2.40 Å and 5 Ca at 2.83 to 2.92 Å (of which 1 Ca is now 3.72 Å away), and lies 0.7 Å off the site.", "At a charge of −1 it or the atoms near it can rearrange, but the best such structure that was found misses being stable by 0.21 eV where it comes nearest: it has 4 Ca at 2.16 to 2.26 Å, where P had 1 Al at 2.40 Å and 5 Ca at 2.83 to 2.92 Å (of which 2 Ca are now 4.11 Å away and 1 Al is now 3.53 Å away), and lies 1.5 Å off the site.", "O₂ is taken as no richer than at 1000 K and 1 bar, and all else is at 0 K. With the Fermi level less than 0.26 eV above the valence-band top its energy is below zero, so it would form until it had pushed the Fermi level back.", "The remaining notes are on the crystal's structure and ground state.", "Learned potentials relaxed some other structures of this formula and put them higher, and DFT didn't calculate them, so one may still be lower."], "on_the_method": {"known_error": "Twenty donors' levels were 0.15 eV from measured ones on average, but the seven deeper than 0.1 eV were 0.4 off and the worst 1.4; formation energies were 0.5 eV off for Schottky and Frenkel pairs, nearly all in halides, and a like calculation of neutral oxygen vacancies was 0.8 eV off."}}, "run_times": {"this_property": ["Our DFT code, r²SCAN single point (28 atoms, 20 k-points): 18 s on 4 vCPUs (AMD EPYC).", "Our DFT code, HSE06 single point (28 atoms, 24 k-points): 2.5 min on 32 vCPUs (AMD EPYC).", "Our DFT code, r²SCAN single point with band energies (28 atoms, 32 k-points, bands at 4 k-points): 25 s on 4 vCPUs (AMD EPYC).", "Our DFT code, r²SCAN DFPT Γ-point phonons, permittivity and Born charges with their ground state (28 atoms, 40 k-points, further k-points of its own for the field's response): 2.8 min on 16 vCPUs (AMD EPYC).", "pydefect, finite-size charge corrections, 12 runs: 2 to 3 s each on 4 vCPUs (AMD EPYC), summing to 31 s.", "Its runs, timed or not, include those on the perfect crystal, and any on an element, but not those behind its hull of competing phases."]}}